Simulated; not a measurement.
{"formula": "V2MoSe2S4", "space_group": "P3m1", "property": "lattice thermal conductivity", "of": {"temperature_K": 300}, "method": {"name": "harmonic phonons by finite displacements in r²SCAN+rVV10", "program": "Our DFT code for the forces and phonopy 4.13 for the interpolation, with our own scripts for the force constants and sums", "known_error": "In our tests of r²SCAN, 11 of 136 crystals with a measured structure had an imaginary mode, and in 7 crystals whose lowest mode was at 20i to 73i cm⁻¹, VASP's lay within 9 cm⁻¹ of it."}, "notes": ["The electrons are smeared by 0.15 eV, which weakens any anomaly that comes from the Fermi surface.", "The k-points can move a metal's low modes far: in our tests a denser mesh raised one by half in one metal, and made a large imaginary one real in another.", "The spectrum is that of this magnetic state, and weak moments that the real metal lacks could hide an instability.", "The remaining notes are on the crystal's structure and ground state.", "r²SCAN+rVV10 can give a metal moments that are too large, or that the real one lacks, and can choose the wrong order."], "caution": "Some of these results are doubtful; see the notes after them.", "values": {"conductivity_W_per_m_K": null}, "structure": {"cell": {"a": 3.221, "c": 19.275}, "sites": [["V", "1a", 0, 0, 0], ["V", "1b", "1/3", "2/3", 0.3143], ["Mo", "1a", 0, 0, 0.6426], ["Se", "1b", "1/3", "2/3", 0.555], ["Se", "1b", "1/3", "2/3", 0.7301], ["S", "1a", 0, 0, 0.2381], ["S", "1a", 0, 0, 0.3906], ["S", "1b", "1/3", "2/3", 0.0763], ["S", "1b", "1/3", "2/3", 0.9237]], "relaxed_in": "r²SCAN+rVV10", "starting_structure": "a calculated one from the Alexandria database"}, "ground_state": {"method": "r²SCAN+rVV10", "program": "our DFT code", "energy_above_hull_meV_per_atom": 56, "magnetic_order": "ferrimagnetic", "kind_of_order_is_decided_in_this_method": false}, "notes_on_the_results": {"notes": ["Those differ slightly, which adds to the error of any difference between the runs, and can by itself fail a check.", "No conductivity was calculated, since the Boltzmann equation needs every phonon to be real.", "There are imaginary modes at 2 of the 8 wavevectors that were calculated. The lowest calculated mode is 13i cm⁻¹ at A. It has 33% of its kinetic energy on S, 26% on V, 25% on Se and 15% on Mo, and moves the atoms mostly perpendicular to c. So in r²SCAN the crystal would distort at 0 K, but that functional can invent such a mode in a magnetic metal. In our test it gave a stable ferromagnet (hcp Co) a mode of about 250i cm⁻¹ in two codes, where PBEsol has a real one at 266 cm⁻¹.", "The remaining notes are on the crystal's structure and ground state.", "The magnetic order is undecided, since the lowest states are too close to rank with confidence. Its opposed V moments are equal, as in an antiferromagnet, and it counts as ferrimagnetic only because no symmetry relates their sites.", "The ground state's bands, in r²SCAN+rVV10, touch or overlap only slightly, and that functional can close a real gap."]}, "run_times": {"this_property": ["Our DFT code, r²SCAN+rVV10 single point, 124 runs (spin-polarised): from 50 s (9 atoms, 1,728 k-points) to 12 min (54 atoms, 108 k-points) on 16 vCPUs, summing to 8.0 h.", "Our DFT code, r²SCAN+rVV10 single point, 11 runs (54 atoms, 108 k-points, spin-polarised): 68 to 92 min each on 16 vCPUs (AMD EPYC), summing to 15 h.", "phonopy, phonon spectrum and thermal properties from given force constants (9 atoms): 2 s on 4 vCPUs (AMD EPYC).", "phonopy, phonon density of states from given force constants (9 atoms): 2 s on 4 vCPUs (AMD EPYC).", "Together these used 364 vCPU-hours."]}}